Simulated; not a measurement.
{"formula": "ZrAl8C7", "space_group": "R-3m", "property": "surface energy and work function", "of": {"face": "(0 0 0 1)", "terminations": ["Al, with C at 0.34 Å, Al at 2.25 Å and C at 3.25 Å beneath it as cut", "Al, with C at 0.33 Å, Al at 2.25 Å and C at 3.18 Å beneath it as cut"]}, "method": {"name": "r²SCAN on a slab", "program": "dft", "known_error": "In our r²SCAN tests, work functions were 0.2 eV too low on average and up to 0.7 (37 faces of 16 crystals), and five elements' mean surface energies within 21% of measurement; compounds' are untested."}, "notes": ["The surface stress is rough: in our test on one face of a metal, it went from 0.8 to 1.9 N/m with the mesh and the thickness.", "The slab's two sides differ, so its energy and stress are their means, and any pair of numbers is in the order of the terminations.", "The slab is bare and stoichiometric. A learned potential (PET-OMat) chose its cut and starting positions, from which r²SCAN relaxed it, with its middle held. A reconstruction may have been missed, and no other thickness was tried."], "caution": "The crystal's structure or ground state is in some doubt; see the notes after the results.", "structure": {"cell": {"a": 3.343, "c": 57.824}, "sites": [["Zr", "3a", 0, 0, 0], ["Al", "6c", 0, 0, 0.1839], ["Al", "6c", 0, 0, 0.2544], ["Al", "6c", 0, 0, 0.3733], ["Al", "6c", 0, 0, 0.4438], ["C", "3b", 0, 0, 0.5], ["C", "6c", 0, 0, 0.217], ["C", "6c", 0, 0, 0.3095], ["C", "6c", 0, 0, 0.4066]], "relaxed_in": "r²SCAN", "starting_structure": "a calculated one from the Materials Cloud three-dimensional crystals database, as copied in the data set Massive Atomic Diversity", "slab": {"atoms": 16, "thickness_A": 19.3, "surface_cell": {"a": 3.34, "b": 3.34, "gamma": 120.0}}}, "values": {"mean_surface_energy_J_per_m2": 1.2, "work_function_eV": [4.07, 4.14], "mean_tensile_surface_stress_averaged_over_directions_N_per_m": 2.6, "outer_atoms_move_out_from_slab_middle_A": [{"Al": -0.09}, {"Al": -0.09}]}, "ground_state": {"method": "r²SCAN", "program": "dft", "energy_above_hull_meV_per_atom": 11, "magnetic_order": "none"}, "notes_on_the_results": {"notes": ["The cut breaks 31.0 Al–Al (2.66 Å) and 20.7 Al–C (2.15 to 2.17 Å) bonds per nm², for the two new faces together.", "The remaining notes are on the crystal's structure and ground state.", "The ground state's bands, in r²SCAN, touch or overlap only slightly, and that functional can close a real gap."]}, "run_times": {"this_property": ["The learned potential PET-OMat, first guess at the structure, which DFT may not use (16 atoms): 11 s on 4 vCPUs (AMD EPYC).", "The learned potential PET-OMat, screening and relaxations of candidate slabs, 3 runs (at most 112 atoms): from 38 s (1 face) to 3.6 min (14 faces) on 16 vCPUs (AMD EPYC), summing to 4.9 min.", "r²SCAN relaxation in a fixed cell, 4 runs (cell with vacuum): from 25 s (16 atoms, 121 k-points, 6 steps) to 14 min (64 atoms, 22 k-points, 8 steps) on 16 vCPUs, summing to 26 min.", "r²SCAN single point, 7 runs: from 10 s (16 atoms, 289 k-points, cell with vacuum) to 3.9 min (64 atoms, 51 k-points, cell with vacuum) on 16 vCPUs, summing to 10 min.", "r²SCAN single point with band energies (64 atoms, 51 k-points, bands at 16 k-points, cell with vacuum): 1.9 min on 16 vCPUs (AMD EPYC).", "Together these used 12 vCPU-hours.", "These runs were for 4 cuts of its faces together."]}}